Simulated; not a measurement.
{"formula": "TlPbPO4", "space_group": "P2_1/m", "property": "effective masses", "method": {"name": "r²SCAN+rVV10 without spin–orbit coupling or phonons, as the bare bands' conductivity masses, averaged over each edge's carriers at 300 K", "program": "The DFT code and BoltzTraP2 26.3.1", "known_error": "Without spin–orbit coupling, masses in compounds of Tl, Pb, Bi, Po or At can be far off, and in our tests on two lead chalcogenides were about four times the measured ones or more."}, "notes": ["A carrier's mass is the harmonic mean over directions.", "The distance to the next band is the least at one k-point, among the states within 0.1 eV of the edge.", "Spin–orbit coupling on its heavy atoms can change the masses markedly.", "Coordinates of k are in the reciprocal axes of the conventional cell.", "The remaining notes are on the crystal's structure and ground state.", "The gap in r²SCAN+rVV10 is typically 20 to 30% too narrow, by our tests.", "With spin–orbit coupling a gap in r²SCAN+rVV10 is usually too narrow, so it needn't be nearer the real one than the gap without."], "values": {"electron_mass_mₑ": 0.53, "electron_masses_by_direction_mₑ": {"along [10−1]": 0.48, "along b": 0.48, "at 10° from [101]": 0.68}, "electron_density_of_states_mass_mₑ": 0.87, "effective_density_of_conduction_states_at_300_K_per_cm3": 2e+19, "conduction_bottom_at": "near k = (0.5, 0.44, −0.5)", "distance_to_the_next_conduction_band_eV": 0.0, "hole_mass_mₑ": 1.8, "hole_masses_by_direction_mₑ": {"at 12° from c": 1.5, "along b": 1.6, "at 12° from the normal to the bc plane": 2.7}, "hole_density_of_states_mass_mₑ": 3.0, "effective_density_of_valence_states_at_300_K_per_cm3": 1.3e+20, "valence_top_at": "near k = (0, 0.44, 0.5)", "distance_to_the_next_valence_band_eV": 0.0}, "structure": {"cell": {"a": 6.518, "b": 5.518, "c": 7.767, "beta": 116.85}, "sites": [["Tl", "2e", 0.1278, 0.25, 0.4088], ["Pb", "2e", 0.6574, 0.25, 0.897], ["P", "2e", 0.1186, 0.25, 0.8549], ["O", "2e", 0.0986, 0.25, 0.0453], ["O", "2e", 0.8813, 0.25, 0.6793], ["O", "4f", 0.256, 0.0226, 0.8464]], "relaxed_in": "r²SCAN+rVV10", "starting_structure": "a calculated one from the Alexandria database"}, "ground_state": {"method": "r²SCAN+rVV10", "program": "dft", "energy_above_hull_meV_per_atom": 53, "magnetic_order": "none"}, "run_times": {"this_property": ["r²SCAN+rVV10 single point with band energies, 6 runs (14 atoms, 36 k-points): from 6 s (bands at 246 k-points) to 26 s (bands at 320 k-points) on 16 vCPUs, summing to 93 s.", "r²SCAN+rVV10 single point with band energies (14 atoms, 36 k-points, bands at 1 k-point): 10 s on 4 vCPUs (Intel Xeon).", "BoltzTraP2, band interpolation and Boltzmann transport (14 atoms, 6 bands, 647 irreducible k-points): 26 s on 4 vCPUs (AMD EPYC).", "Together these used 27 vCPU-minutes."]}}